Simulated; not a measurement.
{"material": "amorphous Ta₀.₉Be₀.₁O₂.₀₁N₀.₂₂ on monolayer WSe₂", "family": "amorphous insulators on monolayer channels", "design": {"channel": "WSe2", "host": "Ta", "guest": "Be", "share": 0.1, "nitrogen": 0.1}, "what": "one cell of amorphous Ta₀.₉Be₀.₁O₂.₀₁N₀.₂₂", "formula": "Be3Ta27N7O60", "method": "Quenched from the melt with the learned potential PET-MAD, which also gave the vibrations, and relaxed with its cell in r²SCAN (our DFT code). The gap with vibrations is from one snapshot, so its difference from the gap at rest is noisy. A gap is at Γ. It passes over one filled level for every 20 anions, and up to as many empty ones that are spread over fewer than ten atoms. The optical permittivity is from r²SCAN in VASP.", "check_against_measurements": {"summary": "This method failed its check, against 20 barriers for holes by photoemission on MoS₂ and WS₂ of one or more layers. A change of insulator was 1.31 eV off (root mean square), where 0.5 was allowed and predicting no change gives 1.28. The values were 1.0 eV off, and the worst, one each of TiO₂ and ZnO, 2.5 eV. Three changes of channel on silica were 0.95 eV off, against 0.57. Six conduction edges by internal photoemission were from 0.4 eV too low to 1.4 eV too high. These figures are from before hydrogen was tethered to the anions in the melt. The channel's gap, which the barrier for electrons subtracts, is unchecked, as are the density, the permittivity and the bonds.", "properties": {}}, "caveats": ["By our own rule, a cell is partly crystallised if its cations' strongest Bragg peak is over half a perfect crystal's. Glassy ones have 0.15 to 0.4 of it, and some lie between.", "The hybrid's gaps of these glasses can miss those of real films by about 2 eV either way. Silica's is 9.9 eV against a measured 8.9 (Afanas'ev and Stesmans, 2000)."], "quench_ps": 13.8, "partly_crystallised": false, "density_g_cm3": 6.678, "optical_permittivity_zz": 4.036, "gap_ev": {"r2scan": 3.579, "hse06": 4.476, "dielectric_dependent_pbe0": 5.216, "dielectric_dependent_pbe0_with_vibrations": 4.675}, "cations": {"Be": {"anions_around": 3.333, "median_bond_angstrom": 1.569}, "Ta": {"anions_around": 5.37, "median_bond_angstrom": 1.949}}, "largest_force_left_ev_angstrom": 0.043, "structure_from_learned_potential": {"lattice_angstrom": [[11.506, 0.0, 0.0], [0.0, 11.506, 0.0], [0.0, 0.0, 11.506]], "sites_fractional": [["Be", 0.4174, 0.7021, 0.0725], ["O", 0.9693, 0.8316, 0.5045], ["N", 0.0076, 0.296, 0.4357], ["O", 0.3921, 0.395, 0.2373], ["Ta", 0.225, 0.6839, 0.8407], ["Ta", 0.8584, 0.2968, 0.3803], ["Ta", 0.7397, 0.2139, 0.1242], ["Ta", 0.6992, 0.5547, 0.3413], ["O", 0.0645, 0.0917, 0.6987], ["O", 0.4262, 0.3524, 0.5827], ["O", 0.1997, 0.1754, 0.303], ["Ta", 0.5309, 0.47, 0.5327], ["O", 0.8206, 0.442, 0.3165], ["O", 0.2361, 0.8279, 0.7422], ["O", 0.8627, 0.2064, 0.2455], ["Ta", 0.0289, 0.7115, 0.0948], ["Ta", 0.3372, 0.076, 0.3156], ["O", 0.0914, 0.7013, 0.9356], ["Ta", 0.363, 0.801, 0.3428], ["O", 0.754, 0.2472, 0.4957], ["O", 0.5466, 0.1531, 0.9347], ["O", 0.6644, 0.6472, 0.2092], ["O", 0.7012, 0.0412, 0.7639], ["O", 0.4632, 0.8582, 0.6417], ["O", 0.1096, 0.8601, 0.0854], ["Ta", 0.274, 0.5187, 0.209], ["O", 0.6658, 0.0272, 0.4896], ["O", 0.3053, 0.6526, 0.3201], ["Ta", 0.6334, 0.0206, 0.9055], ["Ta", 0.9885, 0.6972, 0.4121], ["Be", 0.3519, 0.1564, 0.0598], ["O", 0.1957, 0.2392, 0.863], ["O", 0.405, 0.8007, 0.1701], ["O", 0.8609, 0.774, 0.1063], ["Ta", 0.8268, 0.9186, 0.5007], ["Ta", 0.315, 0.9174, 0.6274], ["O", 0.6302, 0.4384, 0.6618], ["Ta", 0.9049, 0.4466, 0.962], ["O", 0.3715, 0.2792, 0.9968], ["N", 0.4398, 0.2072, 0.3998], ["Ta", 0.718, 0.1372, 0.6205], ["O", 0.594, 0.3019, 0.1009], ["O", 0.2042, 0.4441, 0.3571], ["O", 0.1327, 0.6118, 0.7205], ["O", 0.6546, 0.9006, 0.1876], ["O", 0.379, 0.5796, 0.1071], ["Ta", 0.519, 0.7635, 0.8549], ["O", 0.8747, 0.4594, 0.5923], ["O", 0.4816, 0.9726, 0.3236], ["N", 0.6458, 0.1599, 0.2643], ["O", 0.509, 0.7778, 0.4216], ["O", 0.2545, 0.5148, 0.8929], ["Ta", 0.1652, 0.2975, 0.4045], ["O", 0.3354, 0.0379, 0.4846], ["Ta", 0.2235, 0.3718, 0.9603], ["Ta", 0.5065, 0.2908, 0.2742], ["O", 0.7876, 0.2561, 0.7223], ["N", 0.6562, 0.6008, 0.4945], ["O", 0.6185, 0.7139, 0.7387], ["O", 0.8416, 0.659, 0.3756], ["N", 0.5827, 0.4256, 0.3686], ["O", 0.7504, 0.4436, 0.8815], ["O", 0.2349, 0.2462, 0.545], ["O", 0.3956, 0.6745, 0.8076], ["O", 0.3133, 0.7707, 0.9827], ["Ta", 0.7788, 0.4163, 0.722], ["O", 0.0538, 0.5768, 0.5014], ["Ta", 0.5726, 0.7291, 0.5676], ["Be", 0.5066, 0.2621, 0.0006], ["O", 0.836, 0.3324, 0.0592], ["Ta", 0.1772, 0.1908, 0.7075], ["N", 0.3162, 0.0869, 0.6889], ["Ta", 0.6405, 0.0089, 0.3227], ["O", 0.9295, 0.499, 0.7913], ["O", 0.8059, 0.9452, 0.3436], ["O", 0.2971, 0.0371, 0.0343], ["Ta", 0.4053, 0.1834, 0.5666], ["O", 0.9221, 0.5753, 0.051], ["O", 0.8599, 0.0467, 0.5922], ["Ta", 0.2687, 0.8932, 0.0973], ["O", 0.1409, 0.6039, 0.1429], ["O", 0.4977, 0.9264, 0.8684], ["N", 0.2642, 0.9312, 0.2678], ["O", 0.5504, 0.7081, 0.009], ["O", 0.0403, 0.7421, 0.2699], ["O", 0.45, 0.6037, 0.5758], ["Ta", 0.7003, 0.7781, 0.0992], ["O", 0.0518, 0.384, 0.9487], ["O", 0.7192, 0.8174, 0.5611], ["Ta", 0.0332, 0.4989, 0.6529], ["O", 0.5556, 0.165, 0.6322], ["O", 0.105, 0.3618, 0.6744], ["O", 0.6932, 0.8639, 0.9535], ["O", 0.2795, 0.8278, 0.49], ["O", 0.4096, 0.1588, 0.1826], ["O", 0.2027, 0.389, 0.1192], ["O", 0.7442, 0.0874, 0.0273]]}, "structure_after_r2scan": {"lattice_angstrom": [[11.345, -0.362, 0.025], [-0.362, 11.35, -0.095], [0.025, -0.095, 11.543]], "sites_fractional": [["Be", 0.4195, 0.6845, 0.0822], ["O", 0.9825, 0.8822, 0.4914], ["N", 0.9655, 0.2346, 0.3812], ["O", 0.3798, 0.3945, 0.2828], ["Ta", 0.2407, 0.659, 0.8477], ["Ta", 0.8246, 0.2966, 0.3423], ["Ta", 0.7192, 0.2229, 0.091], ["Ta", 0.7154, 0.5685, 0.353], ["O", 0.1368, 0.9755, 0.6679], ["O", 0.4068, 0.3602, 0.5613], ["O", 0.2031, 0.1703, 0.3461], ["Ta", 0.5269, 0.4847, 0.5311], ["O", 0.8433, 0.4631, 0.3561], ["O", 0.2497, 0.799, 0.7547], ["O", 0.8444, 0.3026, 0.1741], ["Ta", 0.0289, 0.6903, 0.0934], ["Ta", 0.3321, 0.0735, 0.3272], ["O", 0.0977, 0.6652, 0.9379], ["Ta", 0.3645, 0.7947, 0.3463], ["O", 0.7484, 0.2684, 0.4925], ["O", 0.574, 0.1593, 0.9669], ["O", 0.6768, 0.6512, 0.2169], ["O", 0.7026, 0.0602, 0.7674], ["O", 0.4584, 0.8605, 0.6433], ["O", 0.1182, 0.8423, 0.0716], ["Ta", 0.2617, 0.5007, 0.2194], ["O", 0.6687, 0.0428, 0.4881], ["O", 0.3031, 0.6396, 0.3302], ["Ta", 0.6471, 0.0194, 0.9091], ["Ta", 0.0008, 0.738, 0.4111], ["Be", 0.3475, 0.1455, 0.0683], ["O", 0.1712, 0.2149, 0.8496], ["O", 0.408, 0.7868, 0.179], ["O", 0.8683, 0.7663, 0.0958], ["Ta", 0.8308, 0.9475, 0.5025], ["Ta", 0.297, 0.9058, 0.632], ["O", 0.6127, 0.451, 0.6638], ["Ta", 0.9059, 0.437, 0.9453], ["O", 0.3654, 0.256, 0.9876], ["N", 0.462, 0.1938, 0.4035], ["Ta", 0.7223, 0.1692, 0.6208], ["O", 0.574, 0.3186, 0.1127], ["O", 0.1594, 0.4205, 0.3517], ["O", 0.16, 0.5812, 0.7169], ["O", 0.6619, 0.9033, 0.1872], ["O", 0.3753, 0.5605, 0.1196], ["Ta", 0.5298, 0.7609, 0.8692], ["O", 0.8617, 0.5504, 0.6139], ["O", 0.483, 0.9728, 0.3177], ["N", 0.6751, 0.1763, 0.264], ["O", 0.5097, 0.7878, 0.4264], ["O", 0.2568, 0.4852, 0.8976], ["Ta", 0.1181, 0.2868, 0.4297], ["O", 0.3337, 0.0344, 0.4936], ["Ta", 0.2132, 0.3435, 0.9612], ["Ta", 0.5058, 0.303, 0.2804], ["O", 0.7805, 0.2965, 0.719], ["N", 0.6516, 0.6183, 0.4952], ["O", 0.6222, 0.7239, 0.7425], ["O", 0.8479, 0.6942, 0.3878], ["N", 0.5984, 0.4281, 0.3695], ["O", 0.7642, 0.5224, 0.8684], ["O", 0.2131, 0.2198, 0.5728], ["O", 0.4108, 0.6508, 0.8204], ["O", 0.3253, 0.7506, 0.99], ["Ta", 0.7691, 0.4626, 0.7211], ["O", 0.0606, 0.6223, 0.5043], ["Ta", 0.5693, 0.7502, 0.5779], ["Be", 0.4989, 0.2627, 0.0077], ["O", 0.7876, 0.3162, 0.9659], ["Ta", 0.1908, 0.1279, 0.7091], ["N", 0.344, 0.0828, 0.7044], ["Ta", 0.6447, 0.0196, 0.3227], ["O", 0.9531, 0.4572, 0.7817], ["O", 0.8064, 0.961, 0.3444], ["O", 0.3061, 0.0205, 0.034], ["Ta", 0.4082, 0.1914, 0.5639], ["O", 0.9163, 0.5512, 0.0606], ["O", 0.8653, 0.0811, 0.5975], ["Ta", 0.2764, 0.8776, 0.1016], ["O", 0.1349, 0.5848, 0.1525], ["O", 0.5009, 0.9243, 0.8798], ["N", 0.263, 0.9204, 0.2705], ["O", 0.5558, 0.6971, 0.0214], ["O", 0.0462, 0.7471, 0.2602], ["O", 0.4464, 0.6136, 0.581], ["Ta", 0.7056, 0.7758, 0.1028], ["O", 0.0431, 0.3602, 0.9688], ["O", 0.725, 0.8381, 0.5684], ["Ta", 0.0305, 0.5185, 0.6337], ["O", 0.5566, 0.1881, 0.6345], ["O", 0.0606, 0.3768, 0.5706], ["O", 0.695, 0.857, 0.9471], ["O", 0.2689, 0.8176, 0.4931], ["O", 0.3982, 0.1634, 0.1918], ["O", 0.2117, 0.3618, 0.1218], ["O", 0.7608, 0.076, 0.0309]]}, "run_times": ["r²SCAN and HSE06 on the channel in our DFT code, 2 runs (3 to 12 atoms): 24 to 45 s each on 16 vCPUs (AMD EPYC, Intel Xeon).", "melt, quench and vibrations of the glass with PET-MAD, 6 runs (97 atoms): 979 to 2,559 s each on 4 vCPUs (AMD EPYC, Intel Xeon).", "r²SCAN relaxation of the glass in our DFT code, 6 runs (97 atoms): 176 to 738 s each on 16 vCPUs (AMD EPYC, Intel Xeon).", "levels of the glass in our DFT code, once with HSE06 and twice with dielectric-dependent PBE0, 6 runs (97 atoms): 195 to 451 s each on 16 vCPUs (AMD EPYC).", "melt and quench of the film with PET-MAD, 16 runs (138 atoms): 1,253 to 2,501 s each on 4 vCPUs (AMD EPYC, Intel Xeon).", "relaxation of the sheet on the film with PET-MAD and D3, 16 runs (174 atoms): 424 to 708 s each on 4 vCPUs (AMD EPYC, Intel Xeon).", "r²SCAN+rVV10 relaxation of the stack in our DFT code, 16 runs (174 atoms): 92 to 639 s each on 16 vCPUs (AMD EPYC, Intel Xeon)."]}